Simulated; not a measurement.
{"formula": "Sc2MgCu3", "space_group": "P-3m1", "property": "electric field gradients and quadrupole couplings", "method": {"name": "r²SCAN", "program": "dft", "known_error": "In our tests on 74 crystals, 83 quadrupole couplings of various elements lay typically 10% from the measured ones, and within 25% four times in five, though small ones can be far off."}, "notes": ["The gradients are for atoms at rest. Vzz is the tensor's principal value of largest size. A coupling is the size of eQVzz/h, for the isotope's tabulated quadrupole moment Q (Stone, IAEA, INDC(NDS)-0833, 2021). A site's number counts its element's sites in the structure's order."], "caution": "Some of these results are doubtful; see the notes after them.", "structure": {"cell": {"a": 4.518, "c": 11.095}, "sites": [["Sc", "1a", 0, 0, 0], ["Sc", "1b", 0, 0, 0.5], ["Sc", "2d", "1/3", "2/3", 0.1736], ["Mg", "2d", "1/3", "2/3", 0.6664], ["Cu", "2c", 0, 0, 0.2505], ["Cu", "2d", "1/3", "2/3", 0.4209], ["Cu", "2d", "1/3", "2/3", 0.9214]], "relaxed_in": "r²SCAN", "starting_structure": "a calculated one from the Alexandria database"}, "values": {"sites": {"Sc1": {"Vzz_1e21_V_per_m2": 0.11, "asymmetry": 0.0, "isotope": "45Sc", "quadrupole_coupling_size_MHz": 0.571, "highest_NQR_line_MHz": 0.122}, "Sc2": {"Vzz_1e21_V_per_m2": 0.45, "asymmetry": 0.0, "isotope": "45Sc", "quadrupole_coupling_size_MHz": 2.39, "highest_NQR_line_MHz": 0.512}, "Sc3": {"Vzz_1e21_V_per_m2": -0.48, "asymmetry": 0.0, "isotope": "45Sc", "quadrupole_coupling_size_MHz": 2.57, "highest_NQR_line_MHz": 0.55}, "Mg": {"Vzz_1e21_V_per_m2": 0.09, "asymmetry": 0.0, "isotope": "25Mg", "quadrupole_coupling_size_MHz": 0.448, "highest_NQR_line_MHz": 0.135}, "Cu1": {"Vzz_1e21_V_per_m2": 0.02}, "Cu2": {"Vzz_1e21_V_per_m2": 0.05, "asymmetry": 0.0, "Vzz_axis": "along c (along its bonds to Mg and Sc)", "isotope": "63Cu", "quadrupole_coupling_size_MHz": 0.271, "highest_NQR_line_MHz": 0.136}, "Cu3": {"Vzz_1e21_V_per_m2": -0.56, "asymmetry": 0.0, "Vzz_axis": "along c (along its bonds to Mg and Sc)", "isotope": "63Cu", "quadrupole_coupling_size_MHz": 2.99, "highest_NQR_line_MHz": 1.49}}}, "ground_state": {"method": "r²SCAN", "program": "dft", "energy_above_hull_meV_per_atom": 11, "magnetic_order": "none"}, "notes_on_the_results": {"notes": ["At Cu1, a coarser mesh of k-points changes the gradient by 70%.", "At Cu2, a coarser mesh of k-points changes the gradient by 61%.", "By Löwdin's projections, Cu1's d orbitals hold 9.73 electrons, and dxy + dx²−y² − (dxz + dyz)/2 − dz² is +0.01, with z along the axis of Vzz; Cu2's d orbitals hold 9.75 electrons, and dxy + dx²−y² − (dxz + dyz)/2 − dz² is 0.00, with z along the axis of Vzz; Cu3's d orbitals hold 9.70 electrons, and dxy + dx²−y² − (dxz + dyz)/2 − dz² is −0.01, with z along the axis of Vzz. These counts move charge from anions to cations, so they compare only between sites with like neighbours, and to about 0.03 electron. A positive imbalance makes Vzz more positive, but uneven p orbitals, which aren't counted, often outweigh it.", "At Sc1, Sc2, Sc3 and Mg, a coarser mesh of k-points may change the gradient by up to a quarter, or by 0.04 × 10²¹ V/m² where it is small.", "At Cu1 the asymmetry comes out as 0.00, with Vzz along c (towards a neighbouring Sc), and 63Cu's coupling and highest NQR line as 0.116 and 0.058 MHz. Only Vzz is given as a value, and it shows only that the gradient is near zero, since in a metal so small a one may be mostly the k-mesh's noise."]}, "run_times": {"this_property": ["r²SCAN single point with electric field gradients (12 atoms, 1,125 k-points): 14 s on 16 vCPUs (AMD EPYC).", "r²SCAN single point with electric field gradients (12 atoms, 605 k-points): 28 s on 4 vCPUs (AMD EPYC).", "r²SCAN single point (12 atoms, 605 k-points): 35 s on 4 vCPUs (AMD EPYC).", "Together these used 7.9 vCPU-minutes."]}}